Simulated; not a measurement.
{"formula": "CaAg4Al2", "space_group": "I4/mmm", "property": "Bader charges", "method": {"name": "r²SCAN, with Bader's analysis of the density", "program": "our DFT code", "known_error": "In our tests on over 100 crystals, our DFT code's and VASP's mean charges of an element differed by 0.01 e in the median, and by about 0.3 e at most, in perchlorates, where our DFT code's match a calculation with all the electrons."}, "notes": ["A Bader charge is not an oxidation state: in a salt it's usually smaller, and in an alloy it also counts how the atoms share the space.", "Our own script averages the atoms' charges, and gives any maximum of the density on a bond between two like atoms of a non-metal or metalloid to those atoms.", "Electrons between the atoms, as in an electride, count as an atom's unless the density has a maximum there."], "structure": {"cell": {"a": 6.91, "c": 5.431}, "sites": [["Ca", "2a", 0, 0, 0], ["Ag", "8h", 0.3006, 0.3006, 0], ["Al", "4d", 0, 0.5, 0.25]], "relaxed_in": "r²SCAN", "starting_structure": "a calculated one from the Alexandria database"}, "values": {"mean_charges_e": {"Ca": 1.4, "Ag": -0.73, "Al": 0.77}, "mean_basin_volumes_Å3": {"Ca": 13.5, "Ag": 22.3, "Al": 13.5}}, "ground_state": {"method": "r²SCAN", "program": "our DFT code", "energy_above_hull_meV_per_atom": 14, "magnetic_order": "none"}, "run_times": {"this_property": ["Our DFT code, r²SCAN single point with Bader charges (7 atoms, 9×9×9 k-mesh): 15 s on 4 vCPUs (AMD EPYC)."]}}